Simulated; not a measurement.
{"formula": "Cu2InAlTe4", "space_group": "I-42m", "property": "Seebeck coefficient against doping and temperature", "of": {"carriers": "holes"}, "method": {"name": "Boltzmann equation at a constant relaxation time, on HSE06's bands with spin–orbit coupling, as our own script fitted them to its levels and r²SCAN's", "program": "The DFT code and BoltzTraP2 26.3.1", "known_error": "In our tests on 16 doped crystals with gaps under 1 eV in r²SCAN, it missed 66 measured coefficients by 20 μV/K in the median, and nine in ten by under 70."}, "notes": ["BoltzTraP2 interpolated the bands from 185 k-points that symmetry leaves distinct, and misses further points near the edges by about 1 meV.", "Each mass is that of one parabolic band with as many holes and the same conductivity or Seebeck coefficient.", "The values without an axis are for grains of all orientations side by side.", "While one sign of carrier conducts, the coefficient depends on how the relaxation time changes with energy, and not on its length. The second set of values has scattering in proportion to the density of states, which in doped crystals missed measurements by more, nearly always falling short, and sometimes had the wrong sign.", "Doping only moves the Fermi level in the static crystal's bands, which is crude at 10²¹ per cm³. Phonon drag and polarons are left out, and whether the crystal can be so doped or so heated isn't calculated.", "The remaining notes are on the crystal's structure and ground state.", "r²SCAN+rVV10 puts Cu's and Ag's filled d levels too high, so such a compound's gap is typically 0.6 to 1.1 eV too narrow, and can close.", "With spin–orbit coupling a gap in r²SCAN+rVV10 is usually too narrow, so it needn't be nearer the real one than the gap without."], "caution": "Some of these results are doubtful; see the notes after them.", "values": {"net_doping_per_cm3": [1e+18, 1e+19, 1e+20, 1e+21], "seebeck_coefficient_microvolt_per_K": {"300 K": [445, 252, 95, 29], "600 K": [544, 348, 169, 59], "900 K": [579, 410, 223, 90]}, "seebeck_coefficient_with_scattering_by_density_of_states_microvolt_per_K": {"300 K": [375, 192, 54, 6], "600 K": [477, 283, 111, 15], "900 K": [480, 338, 156, 28]}, "seebeck_coefficient_by_axis_microvolt_per_K": {"a": {"300 K": [444, 252, 95, 30], "600 K": [545, 349, 170, 62], "900 K": [577, 412, 226, 94]}, "c": {"300 K": [446, 253, 94, 25], "600 K": [543, 347, 167, 53], "900 K": [584, 406, 219, 80]}}, "conductivity_over_relaxation_time_1e18_per_ohm_m_s": {"300 K": [0.062, 0.62, 5.7, 45], "600 K": [0.057, 0.57, 5.4, 44], "900 K": [0.055, 0.53, 5.2, 43]}, "conductivity_over_relaxation_time_by_axis_1e18_per_ohm_m_s": {"a": {"300 K": [0.061, 0.61, 5.6, 46], "600 K": [0.056, 0.56, 5.3, 45], "900 K": [0.054, 0.53, 5.1, 44]}, "c": {"300 K": [0.065, 0.64, 5.9, 44], "600 K": [0.06, 0.59, 5.6, 43], "900 K": [0.056, 0.55, 5.3, 41]}}, "undoped_seebeck_coefficient_microvolt_per_K": {"600 K": -346, "900 K": -233}, "undoped_seebeck_coefficient_with_scattering_by_density_of_states_microvolt_per_K": {"600 K": -609, "900 K": -416}, "undoped_seebeck_coefficient_by_axis_microvolt_per_K": {"a": {"600 K": -404, "900 K": -285}, "c": {"600 K": -203, "900 K": -96}}, "undoped_conductivity_over_relaxation_time_1e18_per_ohm_m_s": {"600 K": 0.00034, "900 K": 0.016}, "undoped_conductivity_over_relaxation_time_by_axis_1e18_per_ohm_m_s": {"a": {"600 K": 0.00036, "900 K": 0.017}, "c": {"600 K": 0.00029, "900 K": 0.013}}, "undoped_carriers_of_each_sign_per_cm3": {"600 K": 1800000000000000.0, "900 K": 9.5e+16}, "fermi_level_below_the_valence_band_top_eV": {"300 K": [-0.06, 0.0, 0.11, 0.41], "600 K": [-0.19, -0.07, 0.08, 0.4], "900 K": [-0.34, -0.16, 0.04, 0.38]}, "conductivity_mass_in_electron_masses": {"300 K": [0.45, 0.46, 0.49, 0.63], "600 K": [0.49, 0.49, 0.52, 0.64], "900 K": [0.53, 0.53, 0.55, 0.66]}, "seebeck_mass_in_electron_masses": {"300 K": [0.68, 0.69, 0.73, 0.96], "600 K": [0.74, 0.75, 0.79, 1.0], "900 K": [0.81, 0.81, 0.84, 1.1]}, "highest_power_factor_over_relaxation_time_1e10_W_per_m_K2_s": {"300 K": 5.3, "600 K": 17, "900 K": 35}, "doping_at_that_power_factor_per_cm3": {"300 K": 5e+19, "600 K": 3e+20, "900 K": 1e+21}, "seebeck_coefficient_at_that_power_factor_microvolt_per_K": {"300 K": 134, "600 K": 107, "900 K": 90}, "with_a_coefficient_of_at_least_100_microvolt_per_K": {"highest_power_factor_over_relaxation_time_1e10_W_per_m_K2_s": {"900 K": 34}, "doping_at_that_power_factor_per_cm3": {"900 K": 8e+20}, "seebeck_coefficient_at_that_power_factor_microvolt_per_K": {"900 K": 100}}, "gap_of_these_bands_eV": 1.0}, "structure": {"cell": {"a": 6.1, "c": 12.197}, "sites": [["Cu", "4d", 0, 0.5, 0.25], ["In", "2a", 0, 0, 0], ["Al", "2b", 0, 0, 0.5], ["Te", "8i", 0.2372, 0.2372, 0.3638]], "relaxed_in": "r²SCAN+rVV10", "starting_structure": "a calculated one from the Alexandria database"}, "ground_state": {"method": "r²SCAN+rVV10", "program": "dft", "energy_above_hull_meV_per_atom": 3, "magnetic_order": "none"}, "notes_on_the_results": {"notes": ["The bands are r²SCAN's, corrected by a fit to HSE06's own levels at 36 k-points. Near the edges the fit misses a point that is left out of it by about 7 meV, on average.", "The bands have a gap of 1.00 eV, against a gap of 0.51 eV in r²SCAN with spin–orbit coupling. HSE06 was made self-consistent on a thin k-mesh, which can widen a narrow gap by about 0.05 eV.", "Within 0.3 eV of their top, the valence bands have maxima at Γ (one valley) and at Γ (one valley, 0.01 eV lower).", "The undoped crystal's own electrons and holes change the coefficient by 10 μV/K or more up to 10¹⁸ per cm³ at 900 K, and the second set's often at heavier doping and lower temperature too. Those values hang on the gap, and on giving electrons and holes the same relaxation time.", "The undoped values hang on the gap, and the coefficient above all on the assumption that electrons and holes have the same relaxation time. At 600 and 900 K they hold only for a perfect crystal, since a real one's defects can outnumber so few carriers. At 300 K the gap is too wide for the sums to give them.", "The highest power factor is sought among the dopings of 10¹⁷ to 10²¹ per cm³ that give the coefficient the carriers' own sign, and leave the Fermi level within 0.5 eV of the gap. At 900 K it is still rising at one of those limits. At 900 K its coefficient is under 100 μV/K in size, so the carriers' own conduction of heat would leave a poor thermoelectric."]}, "run_times": {"this_property": ["r²SCAN single point, 2 runs (8 atoms): 9 s (75 k-points) and 13 s (200 k-points) on 4 vCPUs (AMD EPYC).", "r²SCAN single point with band energies, 2 runs (8 atoms, 5×5×5 k-mesh): 9 s (bands at 7 k-points) and 28 s (bands at 70 k-points) on 4 vCPUs.", "r²SCAN+SOC single point with band energies, 4 runs (8 atoms, 75 k-points): from 16 s (bands at 27 k-points) to 37 s (bands at 97 k-points) on 16 vCPUs (AMD EPYC), summing to 1.7 min.", "r²SCAN+SOC single point with band energies, 2 runs (8 atoms, 75 k-points): 26 s (bands at 5 k-points) and 32 s (bands at 6 k-points) on 4 vCPUs.", "Gaussian-process model of a hybrid's correction to the bands, 3 runs: 1 s each on 4 vCPUs (AMD EPYC), summing to 3 s.", "HSE06+SOC single point with band energies, 2 runs (8 atoms, 16 k-points, light settings): 2.4 min (bands at 13 k-points) and 2.4 min (bands at 18 k-points) on 16 vCPUs (AMD EPYC).", "BoltzTraP2, band interpolation and Boltzmann transport (8 atoms, 12 bands, 185 irreducible k-points): 9 s on 4 vCPUs (AMD EPYC).", "BoltzTraP2, band interpolation and search for valleys (8 atoms, 12 bands, 185 irreducible k-points): 7 s on 4 vCPUs (AMD EPYC).", "Together these used 1.9 vCPU-hours."]}}